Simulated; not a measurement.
{"formula": "La5MgCu4", "space_group": "P4/mmm", "property": "electric field gradients and quadrupole couplings", "method": {"name": "r²SCAN", "program": "dft", "known_error": "In our tests on 74 crystals, 83 quadrupole couplings of various elements lay typically 10% from the measured ones, and within 25% four times in five, though small ones can be far off."}, "notes": ["The gradients are for atoms at rest. Vzz is the tensor's principal value of largest size. A coupling is the size of eQVzz/h, for the isotope's tabulated quadrupole moment Q (Stone, IAEA, INDC(NDS)-0833, 2021). A site's number counts its element's sites in the structure's order.", "At La1, La2, La3 and Mg, a coarser mesh of k-points may change the gradient by up to a quarter, or by 0.04 × 10²¹ V/m² where it is small."], "caution": "Some of these results are doubtful; see the notes after them.", "structure": {"cell": {"a": 3.668, "c": 19.105}, "sites": [["La", "1a", 0, 0, 0], ["La", "2g", 0, 0, 0.1905], ["La", "2g", 0, 0, 0.3761], ["Mg", "1d", 0.5, 0.5, 0.5], ["Cu", "2h", 0.5, 0.5, 0.0943], ["Cu", "2h", 0.5, 0.5, 0.2872]], "relaxed_in": "r²SCAN", "starting_structure": "a calculated one from the Alexandria database"}, "values": {"sites": {"La1": {"Vzz_1e21_V_per_m2": 1.05, "asymmetry": 0.0, "isotope": "139La", "quadrupole_coupling_size_MHz": 5.23, "highest_NQR_line_MHz": 1.12}, "La2": {"Vzz_1e21_V_per_m2": 1.17, "asymmetry": 0.0, "isotope": "139La", "quadrupole_coupling_size_MHz": 5.84, "highest_NQR_line_MHz": 1.25}, "La3": {"Vzz_1e21_V_per_m2": -2.68, "asymmetry": 0.0, "isotope": "139La", "quadrupole_coupling_size_MHz": 13.4, "highest_NQR_line_MHz": 2.86}, "Mg": {"Vzz_1e21_V_per_m2": -0.03}, "Cu1": {"Vzz_1e21_V_per_m2": -0.08, "asymmetry": 0.0, "Vzz_axis": "along c", "isotope": "63Cu", "quadrupole_coupling_size_MHz": 0.41, "highest_NQR_line_MHz": 0.205}, "Cu2": {"Vzz_1e21_V_per_m2": -0.17, "asymmetry": 0.0, "Vzz_axis": "along c", "isotope": "63Cu", "quadrupole_coupling_size_MHz": 0.88, "highest_NQR_line_MHz": 0.44}}}, "ground_state": {"method": "r²SCAN", "program": "dft", "energy_above_hull_meV_per_atom": 48, "magnetic_order": "none"}, "notes_on_the_results": {"notes": ["By Löwdin's projections, Cu1's d orbitals hold 9.70 electrons, and dxy + dx²−y² − (dxz + dyz)/2 − dz² is 0.00, with z along the axis of Vzz; Cu2's d orbitals hold 9.69 electrons, and dxy + dx²−y² − (dxz + dyz)/2 − dz² is −0.01, with z along the axis of Vzz. These counts move charge from anions to cations, so they compare only between sites with like neighbours, and to about 0.03 electron. A positive imbalance makes Vzz more positive, but uneven p orbitals, which aren't counted, often outweigh it.", "At Mg the asymmetry comes out as 0.00, and 25Mg's coupling and highest NQR line as 0.153 and 0.046 MHz. Only Vzz is given as a value, and it shows only that the gradient is near zero, since in a metal so small a one may be mostly the k-mesh's noise."]}, "run_times": {"this_property": ["r²SCAN single point with electric field gradients, 2 runs (10 atoms): 17 s (864 k-points) and 24 s (1,452 k-points) on 16 vCPUs (AMD EPYC).", "r²SCAN single point (10 atoms, 392 k-points): 53 s on 4 vCPUs (AMD EPYC).", "Together these used 14 vCPU-minutes."]}}